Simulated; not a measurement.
{"material": "AlN with O on 6.25% of the anion sites and compensating vacancies on 2.08% of the cation sites, as a (0001) film at +2% biaxial strain", "series": ["AlN with 3 O on anion sites and 1 cation vacancy, in a cell of 48 formula units, as a film: the strain changes"], "method": "Plane-wave PAW DFT in our DFT code, with static nuclei, in a neutral periodic cell of 48 formula units, Al47N45O3. Structures were searched with the learned potential PET-MAD, which also proposed the steps, and relaxed on r²SCAN+rVV10's forces at the k-point (¼, ¼, ¼). Values in r²SCAN, PBEsol and LDA are each relaxed again in that functional, on its own lattice, and HSE06's are single points on the r²SCAN+rVV10 structures. Energies, gaps and charges are taken on four k-points that include Γ, after a search for lower electronic states, which also tries spin in the main method, and in the others if the gap is narrow. A gap is between the last filled and the first empty level there, a defect's included. The smooth cutoff is centred at 570 eV, or 510 eV in HSE06. The film is a bulk cell with no surfaces, whose plane is held at this strain from the same composition's stress-free wurtzite phase (positive is tensile). Its height is free. Coordinations are Hoppe's effective ones, with their weighted bond lengths. The dopants' and vacancies' sites aren't searched again in the reversed state, so it can differ in energy. Uniform reversal is a climbing elastic band on which the columns of atoms along c are held in step. The atoms are otherwise free. A barrier is its top over the starting state. That top wasn't tested for a second unstable direction, so a lower way may lie beside it. The polarisation is half the charge that a reversal moves along c, by Berry phases. Those phases, and the images' and the reversed state's energies, are at (¼, ¼, ¼). The steepest slope is the field along c at which the band's own path would run downhill throughout. Nothing is relaxed in a field, so it only estimates the intrinsic coercive field. Real films switch by nuclei and moving walls, at lower fields. The free path holds no atoms, and its barrier depends on the cell's size. It was searched with PET-MAD, on which its way between the saddles rests. The other methods have only the saddle that is highest in the main one.", "known_errors": ["The checks against measurements give mean differences, for r²SCAN+rVV10 unless another method is named. Our marks were set beforehand. A value's is in brackets, and changes between compositions or stresses have to be within 50% of their size, with 80% going the right way.", "The polarisation, against the remanent one of AlScN, AlBN, AlYN, AlGdN, GaScN and ZnMgO films: 7% off on 15 values (mark 10%); the changes are 37% off; 6 of 6 go the right way. This met our marks.", "The steepest slope of a uniform reversal's energy against its polarisation, in stress-free cells, against alloy films' coercive fields: 4.0 times as large on 9 values (mark 50%). This missed our marks. In clamped AlScN it's 6 times. Films switch by nuclei and moving walls.", "That slope's relative changes, against those of coercive fields: the changes are 39% off; 12 of 14 go the right way. This met our marks.", "Barriers have no measured values. Other dopants weren't checked, nor the effects of vacancies.", "VASP's r²SCAN+rVV10 differs by 1% on 6 barriers (of 228 meV per formula unit on average).", "In undoped crystals, on 24 barriers (of 409 meV per formula unit on average), the differences from the RPA are 3% for r²SCAN+rVV10, 4% for r²SCAN, 8% for PBEsol, 4% for LDA and 2% for HSE06.", "The free path is searched twice, the second time harder, and the lower sound one is kept. ", "Our DFT code warns that the Berry phases' mesh is coarse, but 2×2×4 k-points changed 7 polarisations by 0.2% at most.", "Another quasi-random arrangement of the dopants changed 12 uniform barriers by 4% on average, and 19 meV per formula unit at most."], "starting_state": {"r²SCAN+rVV10": {"a_A": 3.166, "c_A": 4.901, "c_over_a": 1.548, "mean_u": 0.3884, "least_and_most_buckling_of_a_column_A": [0.36, 0.58], "volume_per_cation_site_A3": 21.27, "by_element": {"Al": {"coordination": 4.0, "bond_A": 1.901, "bader_charge_e": 2.5}, "N": {"coordination": 4.0, "bond_A": 1.905, "bader_charge_e": -2.5}, "O": {"coordination": 3.0, "bond_A": 1.83, "bader_charge_e": -1.75}}, "mean_stress_in_the_plane_GPa": 8.5}, "gap_eV": {"r²SCAN+rVV10": 3.67, "HSE06": 4.41}}, "uniform_reversal": {"by the layered hexagonal structure": {"motion": "Each buckled layer flattens, and buckles the other way.", "barrier_meV_per_formula_unit": {"r²SCAN+rVV10": 260.4, "r²SCAN": 267.9, "PBEsol": 227.7, "LDA": 228.4, "HSE06": 260.3}, "polarisation_uC_per_cm2": {"r²SCAN+rVV10": 121.4, "r²SCAN": 121.3, "PBEsol": 119.6, "LDA": 121.5}, "steepest_slope_as_a_field_there_and_back_MV_per_cm": {"r²SCAN+rVV10": [28.9, 28.9], "r²SCAN": [29.4, 29.4], "PBEsol": [25.4, 25.4], "LDA": [26.0, 26.1]}, "reversed_state's_energy_meV_per_formula_unit": {"r²SCAN+rVV10": 0.0, "r²SCAN": 0.0, "PBEsol": 0.0, "LDA": 0.0}, "r²SCAN+rVV10": {"anions'_mean_travel_against_the_cations_A": 1.096, "effective_charge_of_an_anion_over_that_travel_e": -2.94, "images": {"charge_switched_uC_per_cm2": [0.0, 8.0, 18.7, 33.9, 54.5, 83.6, 121.4, 159.1, 188.3, 208.9, 224.1, 234.8, 242.8], "energy_meV_per_formula_unit": [0.0, 15.0, 53.2, 110.7, 175.5, 235.1, 260.6, 235.1, 175.5, 110.8, 53.2, 15.0, 0.0], "largest_force_left_eV_per_A": 0.04}}, "top": {"r²SCAN+rVV10": {"a_A": 3.166, "c_A": 4.279, "c_over_a": 1.352, "mean_u": 0.5, "least_and_most_buckling_of_a_column_A": [0.0, 0.0], "volume_per_cation_site_A3": 18.57, "by_element": {"Al": {"coordination": 4.0, "bond_A": 1.87, "bader_charge_e": 2.53}, "N": {"coordination": 4.0, "bond_A": 1.873, "bader_charge_e": -2.53}, "O": {"coordination": 2.8, "bond_A": 1.826, "bader_charge_e": -1.76}}, "mean_stress_in_the_plane_GPa": -20.1}, "gap_eV": {"r²SCAN+rVV10": 4.2, "HSE06": 4.94}}}}, "lowest_free_path_found": {"search": "PET-MAD relaxed 10 paths, towards 1 reversed state. The one that was kept, by its r²SCAN+rVV10 top, began as the route by the layered hexagonal structure, taken by single columns. It has 23 high summits in PET-MAD, of which r²SCAN+rVV10 refined 1.", "barrier_meV_per_formula_unit": {"r²SCAN+rVV10": 75.0, "r²SCAN": 72.2, "PBEsol": 72.3, "LDA": 75.1, "HSE06": 72.5}, "r²SCAN+rVV10": {"barrier_eV_per_cell": 3.6, "barrier_over_the_lowest_uniform_one": 0.29, "columns_at_the_top": {"under a fifth of the way": 15, "on their way": 2, "over four fifths of the way": 7}}, "top": {"r²SCAN+rVV10": {"a_A": 3.166, "c_A": 4.952, "c_over_a": 1.564, "mean_u": 0.4625, "least_and_most_buckling_of_a_column_A": [-0.61, 0.61], "volume_per_cation_site_A3": 21.49, "by_element": {"Al": {"coordination": 3.9, "bond_A": 1.894, "bader_charge_e": 2.5}, "N": {"coordination": 3.9, "bond_A": 1.897, "bader_charge_e": -2.5}, "O": {"coordination": 3.0, "bond_A": 1.827, "bader_charge_e": -1.76}}, "mean_stress_in_the_plane_GPa": 6.8}, "gap_eV": {"r²SCAN+rVV10": 3.9, "HSE06": 4.64}}}, "changes": {"from": "AlN with O on 6.25% of the anion sites and compensating vacancies on 2.08% of the cation sites, as a (0001) film at 0% biaxial strain", "the barrier to uniform reversal by the layered hexagonal structure, in meV per formula unit": {"r²SCAN+rVV10": -143.8, "r²SCAN": -141.5, "PBEsol": -137.8, "LDA": -144.0, "HSE06": -141.7, "methods_agree_on_the_sign": "yes"}, "the barrier on the lowest free path found, in meV per formula unit": {"r²SCAN+rVV10": -9.1, "r²SCAN": -8.3, "PBEsol": -9.4, "LDA": -9.9, "HSE06": -8.5, "methods_agree_on_the_sign": "yes"}, "the polarisation that reverses by the layered hexagonal structure, in μC/cm²": {"r²SCAN+rVV10": -9.4, "r²SCAN": -9.2, "PBEsol": -9.9, "LDA": -10.2, "methods_agree_on_the_sign": "yes"}}, "r²SCAN+rVV10_structure_at_the_top_by_the_layered_hexagonal_structure": {"cell_A": [[9.498, 0.0, 0.0], [0.0, 10.967, 0.0], [0.0, 0.0, 8.559]], "fractional_positions": {"Al": "0.0000 0.9999 0.9698; 0.1671 0.2497 0.9713; 0.0000 0.1661 0.2217; 0.1668 0.4169 0.2217; 0.0000 0.9999 0.4737; 0.1671 0.2497 0.4722; 0.0000 0.1671 0.7217; 0.1664 0.4169 0.7217; 0.0000 0.5004 0.9723; 0.1676 0.7505 0.9699; 0.0000 0.6677 0.2217; 0.1673 0.9172 0.2218; 0.0000 0.5005 0.4712; 0.1676 0.7505 0.4737; 0.0000 0.6675 0.7217; 0.1668 0.9173 0.7217; 0.3375 0.9977 0.9713; 0.5000 0.2487 0.9700; 0.3331 0.1657 0.2218; 0.5000 0.4162 0.2217; 0.3375 0.9978 0.4722; 0.5000 0.2487 0.4735; 0.3326 0.1663 0.7217; 0.5000 0.4154 0.7218; 0.3339 0.5004 0.9709; 0.5000 0.7543 0.9711; 0.3344 0.6670 0.2218; 0.5000 0.9166 0.2217; 0.3339 0.5003 0.4726; 0.5000 0.7543 0.4724; 0.3338 0.6661 0.7217; 0.6625 0.9978 0.9713; 0.8329 0.2497 0.9713; 0.6669 0.1657 0.2217; 0.8332 0.4169 0.2217; 0.6625 0.9977 0.4722; 0.8329 0.2497 0.4722; 0.6674 0.1663 0.7218; 0.8336 0.4169 0.7217; 0.6661 0.5004 0.9709; 0.8324 0.7505 0.9698; 0.6656 0.6670 0.2217; 0.8327 0.9172 0.2217; 0.6661 0.5003 0.4726; 0.8324 0.7505 0.4737; 0.6661 0.6661 0.7218; 0.8332 0.9173 0.7218", "N": "0.0000 0.9986 0.2218; 0.1675 0.2499 0.2218; 0.0000 0.1667 0.4707; 0.1669 0.4168 0.4714; 0.0000 0.0007 0.7218; 0.1661 0.2505 0.7218; 0.0000 0.1667 0.9728; 0.1669 0.4168 0.9721; 0.0000 0.5006 0.2218; 0.1677 0.7504 0.2218; 0.0000 0.6676 0.4716; 0.1681 0.9174 0.4767; 0.0000 0.5008 0.7218; 0.1675 0.7504 0.7218; 0.0000 0.6676 0.9718; 0.1681 0.9174 0.9668; 0.3308 0.0011 0.2218; 0.5000 0.2488 0.2218; 0.3334 0.1649 0.4767; 0.5000 0.4157 0.4713; 0.5000 0.2485 0.7217; 0.3334 0.1649 0.9668; 0.5000 0.4157 0.9722; 0.3334 0.5007 0.2218; 0.5000 0.7476 0.2218; 0.3349 0.6676 0.4769; 0.5000 0.9167 0.4570; 0.3337 0.4991 0.7218; 0.3349 0.6676 0.9666; 0.5000 0.9167 0.9865; 0.6692 0.0011 0.2217; 0.8325 0.2499 0.2218; 0.6666 0.1649 0.4767; 0.8331 0.4168 0.4714; 0.8339 0.2505 0.7218; 0.6666 0.1649 0.9668; 0.8331 0.4168 0.9721; 0.6666 0.5007 0.2217; 0.8323 0.7504 0.2217; 0.6651 0.6676 0.4769; 0.8318 0.9174 0.4767; 0.6663 0.4991 0.7218; 0.8325 0.7504 0.7218; 0.6651 0.6676 0.9666; 0.8319 0.9174 0.9668", "O": "0.3234 0.0049 0.7217; 0.5000 0.7399 0.7217; 0.6766 0.0049 0.7218"}}, "run_times": ["one route's r²SCAN+rVV10 relaxations and elastic bands in our DFT code, with starts and steps from PET-MAD (95 atoms): 449 s on 8 vCPUs (AMD EPYC 9755).", "a search for paths with PET-MAD, and its r²SCAN+rVV10 saddles in our DFT code, 2 runs (95 atoms): 2,516 to 6,934 s each on 16 vCPUs (AMD EPYC 9755).", "r²SCAN+rVV10 single points in our DFT code, with a search for lower electronic states and Bader charges (95 atoms): 263 s on 8 vCPUs (AMD EPYC 9755).", "the phases, bands and saddle relaxed again in r²SCAN, in our DFT code, with steps from PET-MAD (95 atoms): 292 s on 8 vCPUs (AMD EPYC 9755).", "r²SCAN single points in our DFT code, with a search for lower electronic states (95 atoms): 46 s on 8 vCPUs (AMD EPYC 9755).", "the phases, bands and saddle relaxed again in PBEsol, in our DFT code, with steps from PET-MAD (95 atoms): 217 s on 8 vCPUs (AMD EPYC 9755).", "PBEsol single points in our DFT code, with a search for lower electronic states (95 atoms): 49 s on 8 vCPUs (AMD EPYC 9755).", "the phases, bands and saddle relaxed again in LDA, in our DFT code, with steps from PET-MAD (95 atoms): 215 s on 8 vCPUs (AMD EPYC 9755).", "LDA single points in our DFT code, with a search for lower electronic states (95 atoms): 38 s on 8 vCPUs (AMD EPYC 9755).", "HSE06 single points in our DFT code, with a search for lower electronic states (95 atoms): 21 s on one H100.", "r²SCAN+rVV10 single points in our DFT code, with a search for lower electronic states and Berry phases (95 atoms): 166 s on 8 vCPUs (AMD EPYC 9755).", "r²SCAN single points in our DFT code, with a search for lower electronic states and Berry phases (95 atoms): 105 s on 8 vCPUs (AMD EPYC 9755).", "PBEsol single points in our DFT code, with a search for lower electronic states and Berry phases (95 atoms): 94 s on 8 vCPUs (AMD EPYC 9755).", "LDA single points in our DFT code, with a search for lower electronic states and Berry phases (95 atoms): 74 s on 8 vCPUs (AMD EPYC 9755)."]}